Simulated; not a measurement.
{"layers_of": "Cl", "formula": "Cl", "series": "Only the coverage changes.", "face": "Pt(111)", "about": "Part of a network of reactions for the thermal atomic layer deposition of Pt on itself. The slab was cut from the crystal at rev-vdW-DF2's lattice (a = 3.954 Å), and is 6.8 Å thick, with its lowest 50% of atoms held. In rev-vdW-DF2's tests of this slab with Cl, CO and an adatom, a finer k-mesh than the energies' moved an energy of adsorption by up to 0.02 eV (1.5%), a wider cell (where the site was the same) by 0.03 eV (1.7%), and more held layers by 0.04 eV (2.7%), where the percentages are of those energies' mean size.", "method": "Plane-wave PAW DFT in our DFT code. rev-vdW-DF2 made the structures and vibrations, from starts that learned potentials proposed, and r²SCAN+rVV10, optB88-vdW and RPBE are single points on those structures. optB88-vdW is close kin to rev-vdW-DF2, so their agreement shows little. RPBE has no dispersion, so it binds large fragments too weakly, to the slab and to each other. A star marks what is adsorbed. Energies are electronic, with no zero-point energy unless they say so. PET-MAD ran with D3 dispersion. The slab is Pt76, with its lowest 38 atoms held, in a cell of 1.29 nm² by 22.5 Å, with a dipole correction. Its k-mesh is 2×2 shifted for structures and 3×3 shifted for energies, which are extrapolated from a Gaussian smearing of 0.2 eV. Each energy had a search for lower electronic states. rev-vdW-DF2's also tested for a magnet, and the other methods have spin only where it found one. Each layer is the lowest that was found with every copy whole and touching the slab, and with no atom of the slab over about 1.8 Å from its site. It has to repeat with the cell, so an order that doesn't fit is missed. Copies may not come within bonding distance, of about 1.25 single bonds, except by metal, Si or B atoms, or as bare P. Nothing here tests a layer against breaking up, or against a compound of the film.", "known_errors": ["Against 9 binding energies of H, O and small molecules on Ru, Rh and Ir, derived from measurements, the mean absolute error was 0.33 eV (29% of the mean size) in rev-vdW-DF2, 0.49 (43%) in r²SCAN+rVV10, 0.33 (29%) in optB88-vdW and 0.29 (25%) in RPBE. In rev-vdW-DF2, all of them were too strong. RPBE's error is mostly that of NH₃ and two alkanes, which it binds too weakly or not at all. In rev-vdW-DF2, 7 differences between them of over 0.2 eV (0.61 on average) were 25% off, and 100% had the right sign. So rev-vdW-DF2 missed our pass mark (0.2 eV and 25%, with differences under 50% off and 85% right in sign). Trends between faces are barely tested. No measured case had a halogen, a precursor or a large ligand, or was on Mo or a compound.", "Against the 7 densest layers seen in vacuum on Ru and Rh, the mean absolute error was 0.10 of a layer (17% of the mean size) in rev-vdW-DF2, 0.14 (23%) in r²SCAN+rVV10, 0.10 (17%) in optB88-vdW and 0.08 (14%) in RPBE. Ours end where one more molecule binds by under 30 kT, partly at assumed temperatures, and Cl's and Br's were 56% and 31% too dense in rev-vdW-DF2, though slow sticking may limit the measured ones. Against 2 measured falls of binding with coverage on Ru, the mean absolute error was 0.18 eV (41% of the mean size) in rev-vdW-DF2, 0.15 (34%) in r²SCAN+rVV10, 0.18 (40%) in optB88-vdW and 0.07 (16%) in RPBE. So rev-vdW-DF2 met our pass mark (20% in the layers, and 0.2 eV and 50% in the falls). No measured case was of a large ligand, or on Mo or a compound.", "For 42 random fragments and faces, a search twice as long from another seed differed by 0.010 eV a copy on average over 216 counts (4% of their mean change with coverage), and 0.24 at worst, where no atom of the slab had moved by over 0.8 Å. Where one had, it was 0.037 eV a copy on average over 69 counts (11% of their mean change with coverage), and 0.23 at worst.", "In 54 random cases with no spin in the narrower cells, VASP's r²SCAN+rVV10 gave the changes in a copy's mean energy with coverage within 0.011 eV of this program's on average (2.4% of their mean size), and 0.05 eV at worst."], "search": "At each count the learned potential PET-MAD began 64 to 96 relaxations, of ordered and random arrangements and of changes to the lowest. Another learned potential also ranked the lowest, with short anneals. DFT relaxed up to 4 of each count, and a lower one may exist.", "reaction": "½ Cl2(g) → Cl*", "how_to_read": "A further copy's energy is the mean for those added since the row before. Structures have z from the clean slab's highest atom. Only the last listed copy vibrates, with everything else still, and it needn't be a typical one.", "clean_face_in_rev-vdW-DF2": {"sides_Å": [[12.19, 0.0], [-6.09, 10.55]], "repeats_of_its_smallest_cell": 19, "work_function_eV": 5.95, "highest_atoms_Å": "Pt -1.60 6.85 -2.30; Pt -1.92 9.63 -2.30; Pt 1.61 0.18 -2.30; Pt 1.29 2.96 -2.30; Pt 0.96 5.74 -2.30; Pt 0.64 8.51 -2.30; Pt 3.85 1.85 -2.30; Pt 3.53 4.63 -2.30; Pt 3.21 7.40 -2.30; Pt 2.89 10.18 -2.30; Pt 6.42 0.74 -2.30; Pt 6.10 3.52 -2.30; Pt 5.78 6.29 -2.30; Pt 5.45 9.07 -2.30; Pt 8.66 2.40 -2.30; Pt 8.34 5.18 -2.30; Pt -4.17 7.96 -2.30; Pt 11.23 1.29 -2.30; Pt -1.28 4.07 -2.30; Pt -3.20 6.67 0.00; Pt -3.52 9.45 0.00; Pt 0.01 0.00 0.00; Pt -0.31 2.78 0.00; Pt -0.63 5.56 0.00; Pt -0.96 8.34 0.00; Pt 2.25 1.67 0.00; Pt 1.93 4.45 0.00; Pt 1.61 7.23 0.00; Pt 1.29 10.01 0.00; Pt 4.82 0.56 0.00; Pt 4.50 3.34 0.00; Pt 4.18 6.12 0.00; Pt 3.86 8.89 0.00; Pt 7.06 2.23 0.00; Pt 6.74 5.01 0.00; Pt 6.42 7.78 0.00; Pt 9.63 1.12 0.00; Pt 9.31 3.89 0.00"}, "layers": [{"copies": 1, "per_nm²": 0.8, "each_further_copy_eV": {"rev-vdW-DF2": -1.49, "r²SCAN+rVV10": -1.83, "optB88-vdW": -1.43, "RPBE": -0.91, "range": "0.92 eV, 65% of their mean size (0.40 eV without RPBE)", "signs": "agree"}, "in_rev-vdW-DF2": {"copies_by_their_bonds": {"Cl to 3 Pt": 1}, "bonds_to_the_slab_Å": {"Cl–Pt": "2.47 to 2.49"}, "mean_bader_charge_e": -0.27, "work_function_eV": 5.82, "largest_move_of_a_slab_atom_Å": 0.13, "the_last_copy's_wavenumbers_cm-1": "116 121 205", "structure_Å": "Cl -2.25 5.37 1.76"}}, {"copies": 4, "per_nm²": 3.1, "each_further_copy_eV": {"rev-vdW-DF2": -1.35, "r²SCAN+rVV10": -1.64, "optB88-vdW": -1.32, "RPBE": -0.81, "range": "0.83 eV, 65% of their mean size (0.32 eV without RPBE)", "signs": "agree"}, "mean_of_all_copies_eV": {"rev-vdW-DF2": -1.39, "r²SCAN+rVV10": -1.68, "optB88-vdW": -1.34, "RPBE": -0.83}, "in_rev-vdW-DF2": {"copies_by_their_bonds": {"Cl to 3 Pt": 3, "Cl to 2 Pt": 1}, "bonds_to_the_slab_Å": {"Cl–Pt": "2.44 to 2.54"}, "to_the_nearest_other_copy_Å": "3.60 to 4.81", "mean_bader_charge_e": -0.29, "work_function_eV": 5.66, "largest_move_of_a_slab_atom_Å": 0.14, "the_last_copy_is_bonded": "Cl to 2 Pt", "the_last_copy's_wavenumbers_cm-1": "86 114 223", "structure_Å": "Cl 4.44 10.35 1.82; Cl 2.58 5.94 1.80; Cl -4.83 6.46 1.83; Cl -0.53 4.15 2.01"}}, {"copies": 6, "per_nm²": 4.7, "each_further_copy_eV": {"rev-vdW-DF2": -1.26, "r²SCAN+rVV10": -1.47, "optB88-vdW": -1.29, "RPBE": -0.84, "range": "0.63 eV, 52% of their mean size (0.21 eV without RPBE)", "signs": "agree"}, "mean_of_all_copies_eV": {"rev-vdW-DF2": -1.35, "r²SCAN+rVV10": -1.61, "optB88-vdW": -1.33, "RPBE": -0.83}, "in_rev-vdW-DF2": {"copies_by_their_bonds": {"Cl to 2 Pt": 4, "Cl to 3 Pt": 1, "Cl to 1 Pt": 1}, "bonds_to_the_slab_Å": {"Cl–Pt": "2.29 to 2.53"}, "to_the_nearest_other_copy_Å": "3.60 to 4.25", "mean_bader_charge_e": -0.29, "work_function_eV": 5.95, "largest_move_of_a_slab_atom_Å": 0.16, "the_last_copy_is_bonded": "Cl to 2 Pt", "the_last_copy's_wavenumbers_cm-1": "70 136 235", "structure_Å": "Cl 7.08 3.66 1.97; Cl 5.15 8.36 2.03; Cl 2.52 5.91 1.81; Cl -1.95 5.96 1.98; Cl 1.23 9.95 2.44; Cl -1.59 2.13 1.97"}}, {"copies": 8, "per_nm²": 6.2, "each_further_copy_eV": {"rev-vdW-DF2": -1.23, "r²SCAN+rVV10": -1.46, "optB88-vdW": -1.22, "RPBE": -0.69, "range": "0.77 eV, 67% of their mean size (0.24 eV without RPBE)", "signs": "agree"}, "mean_of_all_copies_eV": {"rev-vdW-DF2": -1.32, "r²SCAN+rVV10": -1.57, "optB88-vdW": -1.3, "RPBE": -0.8}, "in_rev-vdW-DF2": {"copies_by_their_bonds": {"Cl to 2 Pt": 5, "Cl to 1 Pt": 2, "Cl to 3 Pt": 1}, "bonds_to_the_slab_Å": {"Cl–Pt": "2.29 to 2.55"}, "to_the_nearest_other_copy_Å": "3.55 to 4.17", "mean_bader_charge_e": -0.28, "work_function_eV": 6.06, "largest_move_of_a_slab_atom_Å": 0.17, "the_last_copy_is_bonded": "Cl to 1 Pt", "the_last_copy's_wavenumbers_cm-1": "62 83 297", "structure_Å": "Cl 0.56 1.44 1.84; Cl 7.43 0.88 1.99; Cl 3.89 8.93 2.38; Cl -2.00 4.90 1.96; Cl 6.73 6.39 1.98; Cl 2.06 5.83 1.95; Cl -2.37 8.75 2.00; Cl 4.38 3.19 2.39"}}, {"copies": 10, "per_nm²": 7.8, "each_further_copy_eV": {"rev-vdW-DF2": -0.94, "r²SCAN+rVV10": -1.12, "optB88-vdW": -0.92, "RPBE": -0.28, "range": "0.84 eV, 103% of their mean size (0.20 eV without RPBE)", "signs": "agree"}, "mean_of_all_copies_eV": {"rev-vdW-DF2": -1.24, "r²SCAN+rVV10": -1.48, "optB88-vdW": -1.22, "RPBE": -0.69}, "in_rev-vdW-DF2": {"copies_by_their_bonds": {"Cl to 1 Pt": 4, "Cl to 2 Pt": 3, "Cl to 3 Pt": 3}, "bonds_to_the_slab_Å": {"Cl–Pt": "2.29 to 2.65"}, "to_the_nearest_other_copy_Å": "3.27 to 3.49", "mean_bader_charge_e": -0.27, "work_function_eV": 6.28, "largest_move_of_a_slab_atom_Å": 0.14, "the_last_copy_is_bonded": "Cl to 1 Pt", "the_last_copy's_wavenumbers_cm-1": "88 107 289", "structure_Å": "Cl -2.41 10.21 2.03; Cl -2.86 5.35 1.98; Cl 6.71 7.92 2.38; Cl 3.85 6.10 2.36; Cl 6.66 3.46 2.06; Cl -0.39 2.84 2.32; Cl 4.48 10.36 1.78; Cl 0.14 6.88 1.82; Cl 2.86 3.03 1.78; Cl 1.24 10.04 2.36"}}, {"copies": 12, "per_nm²": 9.3, "each_further_copy_eV": {"rev-vdW-DF2": -0.61, "r²SCAN+rVV10": -0.72, "optB88-vdW": -0.66, "RPBE": 0.04, "range": "0.76 eV, 150% of their mean size (0.11 eV without RPBE)", "signs": "differ, but only by RPBE's"}, "mean_of_all_copies_eV": {"rev-vdW-DF2": -1.13, "r²SCAN+rVV10": -1.35, "optB88-vdW": -1.13, "RPBE": -0.57}, "in_rev-vdW-DF2": {"copies_by_their_bonds": {"Cl to 1 Pt": 7, "Cl to 2 Pt": 3, "Cl to 3 Pt": 2}, "bonds_to_the_slab_Å": {"Cl–Pt": "2.26 to 2.57"}, "to_the_nearest_other_copy_Å": "3.39 to 3.57", "mean_bader_charge_e": -0.25, "work_function_eV": 6.46, "largest_move_of_a_slab_atom_Å": 0.21, "the_last_copy_is_bonded": "Cl to 1 Pt", "the_last_copy's_wavenumbers_cm-1": "100 123 294", "structure_Å": "Cl 1.29 10.00 2.47; Cl 1.48 6.61 2.34; Cl -1.81 4.76 1.94; Cl 4.36 0.97 2.33; Cl -4.81 9.93 1.94; Cl 7.38 6.48 1.73; Cl 1.30 2.96 1.90; Cl 7.19 2.83 2.32; Cl 4.32 8.47 2.32; Cl 10.23 1.31 2.33; Cl 4.39 4.74 1.93; Cl -1.55 8.14 2.32"}}, {"copies": 13, "per_nm²": 10.1, "each_further_copy_eV": {"rev-vdW-DF2": -0.12, "r²SCAN+rVV10": -0.19, "optB88-vdW": -0.08, "RPBE": 0.73, "range": "0.92 eV, 329% of their mean size (0.11 eV without RPBE)", "signs": "differ, but only by RPBE's"}, "mean_of_all_copies_eV": {"rev-vdW-DF2": -1.06, "r²SCAN+rVV10": -1.27, "optB88-vdW": -1.05, "RPBE": -0.47}, "in_rev-vdW-DF2": {"copies_by_their_bonds": {"Cl to 1 Pt": 7, "Cl to 2 Pt": 6}, "bonds_to_the_slab_Å": {"Cl–Pt": "2.26 to 2.45"}, "to_the_nearest_other_copy_Å": "3.18 to 3.27", "mean_bader_charge_e": -0.24, "work_function_eV": 6.4, "largest_move_of_a_slab_atom_Å": 0.22, "the_last_copy_is_bonded": "Cl to 2 Pt", "the_last_copy's_wavenumbers_cm-1": "139 152 241", "structure_Å": "Cl 2.63 9.60 1.95; Cl 0.24 7.49 1.87; Cl 5.05 0.10 2.36; Cl 7.55 2.21 2.37; Cl 3.94 6.54 2.37; Cl 1.42 4.46 2.36; Cl -1.34 1.82 1.94; Cl 4.49 3.33 2.48; Cl -3.08 8.12 1.88; Cl -1.95 4.93 1.87; Cl 7.01 5.43 2.36; Cl 1.99 1.24 2.37; Cl 6.09 9.13 1.95"}}, {"copies": 14, "per_nm²": 10.9, "each_further_copy_eV": {"rev-vdW-DF2": 0.15, "r²SCAN+rVV10": 0.38, "optB88-vdW": 0.17, "RPBE": 0.96, "range": "0.81 eV, 195% of their mean size (0.23 eV without RPBE)", "signs": "agree"}, "mean_of_all_copies_eV": {"rev-vdW-DF2": -0.97, "r²SCAN+rVV10": -1.15, "optB88-vdW": -0.96, "RPBE": -0.37}, "in_rev-vdW-DF2": {"copies_by_their_bonds": {"Cl to 1 Pt": 10, "Cl to 2 Pt": 3, "Cl to 3 Pt": 1}, "bonds_to_the_slab_Å": {"Cl–Pt": "2.28 to 2.56"}, "to_the_nearest_other_copy_Å": "2.64 to 3.21", "mean_bader_charge_e": -0.21, "work_function_eV": 6.11, "largest_move_of_a_slab_atom_Å": 0.17, "the_last_copy_is_bonded": "Cl to 1 Pt", "the_last_copy's_wavenumbers_cm-1": "155 159 261", "structure_Å": "Cl 11.64 0.40 2.30; Cl -3.59 9.36 2.39; Cl 2.54 9.19 1.89; Cl 6.92 4.71 2.37; Cl 1.72 4.79 2.33; Cl 4.68 3.24 2.39; Cl -0.05 7.20 1.72; Cl 6.29 7.87 2.39; Cl 8.22 1.73 1.96; Cl -0.79 10.62 2.29; Cl 2.27 1.79 2.40; Cl -1.36 3.60 1.95; Cl 4.08 6.42 2.36; Cl -2.95 6.36 2.32"}}, {"copies": 16, "per_nm²": 12.4, "mean_of_all_copies_eV": {"rev-vdW-DF2": -0.69, "r²SCAN+rVV10": -0.87, "optB88-vdW": -0.69, "RPBE": -0.07}, "in_rev-vdW-DF2": {"copies_by_their_bonds": {"Cl to 1 Pt": 8, "Cl to 2 Pt": 5, "Cl to 3 Pt": 3}, "bonds_to_the_slab_Å": {"Cl–Pt": "2.30 to 2.79"}, "to_the_nearest_other_copy_Å": "2.92 to 3.08", "mean_bader_charge_e": -0.22, "work_function_eV": 6.36, "largest_move_of_a_slab_atom_Å": 1.58, "the_last_copy_is_bonded": "Cl to 2 Pt", "the_last_copy's_wavenumbers_cm-1": "166 214 247", "structure_Å": "Cl 2.53 2.80 1.89; Cl 4.17 0.26 2.34; Cl 7.19 5.28 2.32; Cl 8.89 2.39 1.92; Cl 4.12 5.57 2.33; Cl 7.14 0.06 2.38; Cl 1.08 5.63 1.93; Cl 1.23 0.28 3.27; Cl 5.83 8.11 2.33; Cl -0.55 8.04 2.33; Cl -0.41 2.96 2.47; Cl -3.47 8.28 1.89; Cl 2.78 8.31 1.79; Cl 10.31 0.05 3.25; Cl -2.12 5.41 1.69; Cl 5.69 2.73 1.87"}}, {"copies": 19, "per_nm²": 14.8, "mean_of_all_copies_eV": {"rev-vdW-DF2": -0.49, "r²SCAN+rVV10": -0.6, "optB88-vdW": -0.47, "RPBE": 0.2}, "in_rev-vdW-DF2": {"copies_by_their_bonds": {"Cl to 1 Pt": 19}, "bonds_to_the_slab_Å": {"Cl–Pt": "2.30"}, "to_the_nearest_other_copy_Å": "2.79 to 2.80", "mean_bader_charge_e": -0.14, "work_function_eV": 5.45, "largest_move_of_a_slab_atom_Å": 0.02, "the_last_copy's_wavenumbers_cm-1": "228 228 232", "structure_Å": "Cl 1.28 9.99 2.29; Cl 0.00 -0.01 2.29; Cl 1.60 7.22 2.29; Cl 9.61 1.10 2.29; Cl 4.17 6.11 2.29; Cl 6.73 4.99 2.29; Cl -3.53 9.44 2.29; Cl 7.05 2.21 2.29; Cl -0.33 2.77 2.29; Cl -0.96 8.32 2.29; Cl 1.92 4.44 2.29; Cl 9.30 3.88 2.29; Cl 4.49 3.33 2.29; Cl -0.64 5.55 2.29; Cl 2.24 1.66 2.29; Cl -3.21 6.66 2.29; Cl 4.81 0.55 2.29; Cl 3.85 8.88 2.29; Cl 6.41 7.77 2.29"}}], "denser_layers": "With 20 copies PET-MAD's relaxations left no such layer: two copies came within bonding distance (32 starts). DFT didn't try that count. So the last row is where the search ended, and a real layer may saturate before or after it.", "unevenness": "In rev-vdW-DF2 these counts lie above patches of a thinner and a denser layer: 16 (0.85 eV a cell). Either the copies gather into islands, or the denser layer rebuilds the face, or the cell or the search missed a lower arrangement.", "whether_the_methods_agree_on_further_copies": {"margin_eV": 0.05, "on_each_member's_sign": {"agree": 6, "disagree": 1, "too_close_to_tell": 1}, "on_each_pair's_order": {"agree": 26, "disagree": 0, "too_close_to_tell": 2}}, "doubts": ["Some of these results are doubtful; see the notes after them."], "notes_on_the_results": {"doubts": ["With 16 in the cell, atoms of the slab move by up to 1.6 Å, which the listed structures don't show. So those energies include a lifting of atoms or a rebuilding of the face, which wasn't searched for itself. They can lie several eV a cell above the lowest, so no further copy's energy is listed between such a row and the next."]}, "run_times": ["a search for a fragment's layers with the learned potential PET-MAD (99 atoms): 3,079 s on 16 vCPUs (AMD EPYC).", "anneals by molecular dynamics, and relaxations with a learned potential, and not DFT, 10 runs (77 to 95 atoms): 100 to 168 s each on one shared H100.", "relaxations with a learned potential, and not DFT, 10 runs (77 to 95 atoms): 1 to 2 s each on one shared H100.", "rev-vdW-DF2 relaxation of a slab in our DFT code, 38 runs (76 to 95 atoms): 62 to 468 s each on 16 vCPUs (AMD EPYC, Intel Xeon).", "rev-vdW-DF2 single point on a slab in our DFT code, with a search for lower electronic states, 12 runs (76 to 95 atoms): 46 to 1,593 s each on 16 vCPUs (AMD EPYC, Intel Xeon).", "r²SCAN+rVV10 single point on a slab in our DFT code, with a search for lower electronic states, 11 runs (76 to 95 atoms): 170 to 630 s each on 16 vCPUs (AMD EPYC, Intel Xeon).", "optB88-vdW single point on a slab in our DFT code, with a search for lower electronic states, 11 runs (76 to 95 atoms): 66 to 324 s each on 16 vCPUs (AMD EPYC, Intel Xeon).", "RPBE single point on a slab in our DFT code, with a search for lower electronic states, 11 runs (76 to 95 atoms): 46 to 125 s each on 16 vCPUs (AMD EPYC, Intel Xeon).", "rev-vdW-DF2 force constants of an adsorbate by finite differences in our DFT code, 10 runs (77 to 95 atoms): 96 to 489 s each on 16 vCPUs (AMD EPYC, Intel Xeon)."]}